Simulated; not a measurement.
{"formula": "Ba6SrZr(BO3)6", "space_group": "R-3", "property": "point defect", "of": {"defect": "Tb on Sr's site"}, "method": {"name": "HSE06 supercell at one k-point, with the atoms held where r²SCAN left them after a search in PBEsol, and corrected for its size, with the 4f electrons of Tb held in the core, as many as Tb³⁺ has", "program": "VASP 6.6.1, with our DFT code for the band gap and the permittivities, and pydefect 0.10.1 for the correction", "known_error": "This sort of defect wasn't checked systematically, but donors' levels deeper than 0.1 eV were 0.3 eV from measured ones on average, and anion vacancies' 0.5 eV; any level at which the 4f shell of Tb gains or loses an electron is missing, and so is any charge that needs one."}, "notes": ["Charges from +1 to −1 were calculated, in a supercell of 64 atoms whose images lie 9.9 Å apart. There, at one mean-value k-point, away from Γ, VASP relaxed ten defect structures with PBEsol, and then, with r²SCAN, the best at each charge that the defect held. A relaxation stops, often at its first step in the second functional, once it is predicted to gain under 4 meV more in the first or 8 meV in the second, and that gain is counted. One that runs out of steps may have up to 50 meV left. The size correction (after Kumagai and Oba) uses a static permittivity of 11.6 to 12.1 by axis.", "The 4f electrons of Tb are held in the core, so any band edge, level or trapping that they would bring is left out.", "Only the nearest neighbours are listed, so longer bonds may be left out.", "The remaining notes are on the crystal's structure and ground state.", "The gap in r²SCAN is typically 20 to 30% too narrow, by our tests."], "caution": "Some of these results are doubtful; see the notes after them.", "values": {"host_band_gap_eV": 5.88, "stable_charges": [1, 0], "further_charges_may_be_stable": true, "transition_levels": [{"charges": "+1/0", "above_valence_band_eV": 5.14, "below_conduction_band_eV": 0.74}]}, "structure": {"cell": {"a": 12.982, "c": 9.627}, "sites": [["Ba", "18f", 0.0371, 0.4678, 0.3092], ["Sr", "3a", 0, 0, 0], ["Zr", "3b", 0, 0, 0.5], ["B", "18f", 0.0596, 0.1925, 0.2433], ["O", "18f", 0.0092, 0.2575, 0.1995], ["O", "18f", 0.0377, 0.8692, 0.1605], ["O", "18f", 0.0423, 0.1517, 0.3822]], "relaxed_in": "r²SCAN", "starting_structure": "a calculated one from the Materials Cloud three-dimensional crystals database, as copied in the data set Massive Atomic Diversity"}, "ground_state": {"method": "r²SCAN", "program": "our DFT code", "energy_above_hull_meV_per_atom": 0, "magnetic_order": "none"}, "notes_on_the_results": {"notes": ["VASP then ran HSE06 on two of the defect's structures and on the perfect cell, with the atoms held. Those are the states that were stable in r²SCAN or might become so, and the hybrid hasn't tested any other charge. The valence-band top is the perfect cell's highest level, moved by r²SCAN's step from its k-point to the true top, and the gap of 5.9 eV is HSE06's by our DFT code.", "As the Fermi level rises through the gap, the defect's charge goes from +1 to 0. (+1/0) lies 5.14 eV above the valence-band top and 0.74 eV below the conduction-band bottom. No negative state was found to be stable in the gap (but no starting structure put a second electron into the first one's distortion).", "Counting from the valence-band top, the study from r²SCAN's energies, in the same gap, has (+1/0) at 4.50 eV. That study's energy at a charge of 0 isn't plain r²SCAN's, whose self-interaction tends to spread a carrier. The trapped electron's energy is taken from its orbital, as calculated in the same structure without that carrier.", "At a charge of +1, it has 6 O at 2.30 Å, where Sr had 6 O at 2.52 Å. At a charge of 0, with one unpaired electron and 88% of the atoms' spin on one Zr, it has 6 O at 2.28 to 2.33 Å, where Sr had 6 O at 2.52 Å.", "With self-interaction taken out, the study in r²SCAN traps an electron 1.38 eV from the conduction-band bottom, at a charge of 0. Methods can differ by half an eV or more on such a carrier, even on one structure.", "HSE06 often makes so wide a gap too narrow, by a few tenths of an eV or, in the widest, by over 2 eV, so levels may lie further from one edge or both than is given, and one just inside the true gap may be missed."]}, "run_times": {"this_property": ["Our DFT code, r²SCAN single point (32 atoms, 3×3×3 k-mesh): 8 s on 4 vCPUs (AMD EPYC).", "Our DFT code, HSE06 single point with band energies (32 atoms, 3×3×3 k-mesh, bands at 2 k-points): 2.4 min on 16 vCPUs (AMD EPYC).", "Our DFT code, r²SCAN single point with band energies (32 atoms, 54 k-points, bands at 4 k-points): 21 s on 4 vCPUs (Intel Xeon 6975P-C).", "Our DFT code, r²SCAN DFPT Γ-point phonons, permittivity and Born charges with their ground state (32 atoms, 3×3×3 k-mesh, further k-points of its own for the field's response): 65 s on 16 vCPUs (AMD EPYC).", "pydefect, finite-size charge corrections, 14 runs: 2 to 3 s each on 4 vCPUs, summing to 40 s.", "Its runs, timed or not, include those on the perfect crystal, and the semilocal search for the defect's structures."]}}